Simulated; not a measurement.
{"formula": "ThFe3", "space_group": "R-3m", "property": "magnetic moments under pressure", "method": {"name": "r²SCAN, from cells of slightly less and more volume with the shape and atoms relaxed, at 0 K", "program": "dft", "known_error": "In our tests of r²SCAN on three strongly magnetic metals, the net moment's fall with pressure was within 12% of the measured one in two of them, but three times too small in YFe₂, and in 29 crystals whose d ln m/d ln V was 1 or more, another meta-GGA found no magnetic order in half, and typically differed by a factor of two in the rest."}, "notes": ["The values leave out spin–orbit coupling.", "The remaining notes are on the crystal's structure and ground state.", "r²SCAN puts the magnetic metals Cr, Fe and Co too low in energy beside many of their compounds, so one that has been made can seem unstable, most of all where that element is among its competing phases.", "r²SCAN can give a metal moments that are too large, or that the real one lacks, and can choose the wrong order."], "values": {"log_moment_slope_with_log_volume": 0.9, "hydrostatic_bulk_modulus_GPa": 107}, "structure": {"cell": {"a": 5.192, "c": 25.24}, "sites": [["Th", "3a", 0, 0, 0], ["Th", "6c", 0, 0, 0.1415], ["Fe", "3b", 0, 0, 0.5], ["Fe", "6c", 0, 0, 0.3323], ["Fe", "18h", 0.1644, 0.8356, 0.4141]], "relaxed_in": "r²SCAN", "starting_structure": "a calculated one from the Materials Project"}, "ground_state": {"method": "r²SCAN", "program": "dft", "energy_above_hull_meV_per_atom": 54, "magnetic_order": "ferromagnetic"}, "notes_on_the_results": {"notes": ["With 2% less and more volume (steps of 0.02 in ln V), and the shape and atoms relaxed, in the same magnetic order, the pressure changes by +2.25 and −2.03 GPa, which is a bulk modulus of 107 GPa. Each 1% of volume changes a by 0.32% and c by 0.36%.", "The integral of the spin density's size, which is 2.35 μB per atom, changes by −1.80% when squeezed and by +1.79% when stretched, so d ln m/d ln V is 0.90. The net moment changes by −0.075 and +0.086 μB per formula unit."]}, "run_times": {"this_property": ["r²SCAN relaxation in a fixed cell, 5 runs (12 atoms, 500 k-points, spin-polarised): from 23 s (2 steps) to 37 s (3 steps) on 16 vCPUs (AMD EPYC), summing to 2.5 min."]}}